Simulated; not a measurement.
{"material": "amorphous HfSiO₄", "defect": "S in place of Hf", "method": "These results are calculated by density functional theory, in the hybrid HSE06 unless a key names another functional. The film is modelled by 6 periodic cells, with no surface, which were chosen from 8 for a low energy, a wide gap and few dangling bonds. First the learned potential PET-MAD-S 1.6 quenched them from the melt at about 70 K/ps, with springs to keep hot anions from pairing. r²SCAN then aged each by keeping whichever of over 100 local disturbances lowered it, and r²SCAN+rVV10 relaxed it to zero stress. Plain r²SCAN then relaxed its atoms once more. Each site is a random Hf atom of a cell. The film only relaxes about the defect, and isn't melted or annealed with it, so an impurity that was there during growth may be bonded otherwise. Our plane-wave PAW DFT code relaxed each charge at fixed volume and spin, first in r²SCAN (500 eV) from distorted starts and from the neighbouring charges' structures, and then in HSE06 (450 eV) from the best of those, at Γ. Spin–orbit coupling and zero-point motion are left out. Charged cells have Kumagai and Oba's correction, and vertical levels that of Gake et al., both in our own code, with the film's dielectric constants from perturbation theory in r²SCAN, at Γ in one to three of its cells.", "known_error": "In our tests, mostly on vacancies, H and main-group guests in oxides and nitrides, a site's thermodynamic level in HSE06 moved by 0.05 eV in VASP at the same structures (root mean square), by 0.2 in a cell four times as large, and by 0.2 with 60% more starts, which moved a mean of six sites by 0.1. Most hardly moved, and a few by 1 eV or more. Those starts moved HSE06's vertical levels by 0.4 eV, and formation energies in both HSE06 and r²SCAN by 0.2, apart from two sites in Si₃N₄. Where we compared them, HSE06's gaps of such cells lay from about 1.5 eV under measured ones (SiO₂ and AlN) to about 1 over (Nb₂O₅), so whether a level near an edge is in a real film's gap isn't settled.", "check_against_measurements": "In HSE06, eleven vertical levels in amorphous oxides were 0.9 eV from measured absorption, photoemission and detrapping energies (root mean square), which misses our bar of 0.6, though an absorption also has the attraction that these leave out. The error in a change was 1.2 eV, against 2.1 for predicting none. HSE06's thermodynamic levels in two silicate glasses failed against redox potentials in melts: under 80% of pairs were in order, and changes were worse than predicting none. A melt compensates each charge and these cells don't, and the errors follow the defect's charge, by about 1 eV for each unit.", "definitions": "A level is the Fermi level at which two relaxed charges are equal in energy, whatever barrier lies between them. A vertical level keeps the atoms of its first charge, and has no attraction between electron and hole. Each method's edges are its own highest filled and lowest empty levels of the same cell with nothing added. They can be tail states, and they and the film's own traps can lie on the miscoordinated atoms that a fast quench leaves. U is the level at which a charge gains an electron less that at which it loses one. It is given only at sites where every carrier is on or beside the defect, and the spin on the S changes in both steps with no bond between anions made or broken, so its mean needn't be the difference of the mean levels. A carrier counts as spread if under about half of it lies in a sphere of 15 atoms' volume. So small a cell can't hold a shallow, hydrogen-like state. A state with no unpaired electron is spin-restricted. Each method has its own state of each charge, which is the lowest that it found, except that one with a spread carrier has to be 0.7 eV lower to count, and one with a carrier trapped elsewhere 0.5 eV. Charges that weren't tried can be lower, as the film itself can trap further carriers. A bond is any contact within 0.45 Å of the covalent radii's sum that no third atom bridges at over 80°. Formation energies have the Fermi level at the method's own valence edge, and exchange atoms with orthorhombic S₈ and hcp Hf. They leave out what the glass itself gained, where undoing the defect shows a gain. If the S held all the change, its formal valence would be the charge plus 4. An atom's spin or share is that in its Voronoi cell.", "charges_tried": ["+2", "+1", "0", "−1"], "site": "3 of 6", "place_angstrom": [2.42, 6.29, 8.42], "bonds_of_the_Hf_that_was_there_in_r2scan": "O at 1.96, O at 2.01, O at 2.02, O at 2.03, O at 2.30, O at 2.31 Å", "the_host_cells_atoms_by_number_of_bonds_in_r2scan": {"Hf": {"5": 3, "6": 9, "7": 6}, "O": {"2": 35, "3": 35, "4": 2}, "Si": {"4": 18}}, "structure_before_relaxing_made_from_the_r2scan_host": {"lattice_angstrom": [[11.518, -0.113, 0.34], [-0.113, 11.461, 0.199], [0.34, 0.199, 11.289]], "positions_angstrom": {"Hf1": [7.66, 9.2, 2.18], "Hf2": [6.88, 6.23, 3.73], "Hf3": [9.66, 10.24, 7.6], "Hf4": [7.88, 3.55, 4.8], "Hf5": [10.28, 5.76, 9.98], "Hf6": [1.87, 8.16, 2.47], "Hf7": [10.61, 1.58, 5.61], "Hf8": [9.3, 8.92, 10.45], "Hf9": [7.27, 6.75, 11.38], "Hf10": [7.3, 0.22, 5.04], "Hf11": [2.53, 3.62, 5.85], "Hf12": [1.2, 1.51, 1.29], "Hf13": [11.29, 7.45, 7.28], "Hf14": [5.84, 5.38, 6.86], "Hf15": [1.48, 0.86, 7.5], "Hf16": [9.59, 0.59, 2.69], "Hf17": [4.98, 1.98, 6.75], "O18": [6.54, 9.59, 6.0], "O19": [5.34, 0.03, 6.17], "O20": [5.98, 5.49, 8.83], "O21": [7.21, 1.67, 10.68], "O22": [5.86, 9.75, 2.57], "O23": [10.62, 7.07, 11.47], "O24": [10.53, 7.1, 2.91], "O25": [0.44, 6.56, 8.76], "O26": [6.72, 6.99, 5.91], "O27": [11.37, 9.42, 6.47], "O28": [9.76, 3.47, 5.84], "O29": [6.53, 2.09, 5.36], "O30": [7.47, 4.14, 2.76], "O31": [2.27, 10.68, 8.38], "O32": [4.5, 3.94, 6.6], "O33": [4.78, 9.69, 8.24], "O34": [9.92, 5.5, 7.9], "O35": [4.1, 11.14, 3.84], "O36": [10.92, 6.75, 5.5], "O37": [9.6, 9.0, 1.24], "O38": [0.94, 3.48, 1.36], "O39": [8.79, 10.44, 9.35], "O40": [4.07, 6.64, 6.83], "O41": [8.59, 7.06, 9.86], "O42": [3.47, 5.2, 9.66], "O43": [3.64, 10.18, 10.57], "O44": [4.86, 0.98, 9.79], "O45": [3.94, 9.11, 5.83], "O46": [4.98, 6.28, 3.23], "O47": [0.95, 9.36, 3.75], "O48": [2.9, 8.11, 9.14], "O49": [2.88, 7.24, 4.4], "O50": [5.47, 6.03, 11.29], "O51": [6.28, 4.71, 4.91], "O52": [9.72, 2.86, 8.24], "O53": [4.51, 0.02, 1.01], "O54": [0.67, 8.42, 0.95], "O55": [7.76, 8.18, 4.07], "O56": [0.88, 2.35, 5.79], "O57": [3.36, 9.27, 2.07], "O58": [7.47, 6.99, 1.95], "O59": [11.11, 0.34, 1.5], "O60": [1.78, 7.71, 6.72], "O61": [3.01, 4.6, 4.2], "O62": [3.63, 1.87, 4.95], "O63": [3.06, 2.02, 7.4], "O64": [8.87, 5.54, 4.36], "O65": [5.37, 3.51, 10.48], "O66": [1.83, 4.95, 7.04], "O67": [8.08, 4.77, 0.2], "O68": [8.18, 10.69, 3.71], "O69": [2.5, 6.3, 2.16], "O70": [0.56, 1.94, 8.87], "O71": [9.82, 1.42, 10.4], "O72": [8.67, 0.18, 6.36], "O73": [10.49, 8.63, 8.75], "O74": [10.81, 3.91, 10.33], "O75": [2.63, 1.03, 11.13], "O76": [8.84, 8.62, 6.59], "O77": [10.95, 2.26, 3.45], "O78": [10.83, 11.32, 4.65], "O79": [7.52, 8.84, 11.43], "O80": [8.19, 11.25, 1.25], "O81": [11.07, 0.33, 7.19], "O82": [8.67, 1.66, 4.22], "O83": [1.79, 11.28, 5.4], "O84": [9.98, 4.26, 1.9], "O85": [8.54, 2.22, 1.32], "O86": [6.26, 2.34, 8.23], "O87": [11.47, 4.84, 3.86], "O88": [7.74, 4.32, 6.9], "O89": [2.12, 1.01, 2.9], "Si90": [3.19, 7.68, 5.93], "Si91": [7.57, 8.34, 5.68], "Si92": [10.4, 6.05, 4.17], "Si93": [11.27, 3.71, 2.73], "Si94": [9.3, 4.13, 7.3], "Si95": [10.69, 7.78, 1.45], "Si96": [8.47, 3.89, 1.51], "Si97": [5.95, 2.17, 9.79], "Si98": [3.33, 9.64, 9.08], "Si99": [4.42, 10.41, 2.42], "Si100": [5.05, 9.92, 6.68], "Si101": [5.02, 5.05, 10.07], "Si102": [3.41, 5.94, 3.43], "Si103": [0.46, 10.37, 4.87], "Si104": [4.0, 0.22, 10.91], "Si105": [8.57, 1.3, 11.39], "Si106": [2.99, 0.63, 4.18], "Si107": [10.66, 2.5, 9.55], "S108": [2.42, 6.29, 8.42]}}, "gap_in_hse06_ev": 6.04, "gap_in_r2scan_ev": 4.88, "levels": [{"charges": "+2/+1", "above_valence_edge_in_hse06_ev": 4.82, "below_conduction_edge_in_hse06_ev": 1.21, "above_valence_edge_in_r2scan_ev": 3.86, "notes_on_hse06": ["Here the spin changes on the atoms beside the S, and hardly on the S itself."]}, {"charges": "+1/0", "above_valence_edge_in_hse06_ev": 1.19, "below_conduction_edge_in_hse06_ev": 4.85, "above_valence_edge_in_r2scan_ev": 0.35, "notes_on_hse06": ["Here the spin changes on the atoms beside the S, and hardly on the S itself."]}, {"charges": "0/−1", "above_valence_edge_in_hse06_ev": 4.4, "below_conduction_edge_in_hse06_ev": 1.64, "above_valence_edge_in_r2scan_ev": 3.44}, {"charges": "+2/0", "above_valence_edge_in_hse06_ev": 3.01, "below_conduction_edge_in_hse06_ev": 3.03, "above_valence_edge_in_r2scan_ev": 2.11}], "vertical_levels": [{"from_charge": "+1", "to_charge": "+2", "above_valence_edge_in_hse06_ev": -0.48, "below_conduction_edge_in_hse06_ev": 6.52, "notes_on_hse06": ["Here it lies within the valence band."]}, {"from_charge": "+1", "to_charge": "0", "above_valence_edge_in_hse06_ev": 3.74, "below_conduction_edge_in_hse06_ev": 2.3}, {"from_charge": "−1", "to_charge": "0", "above_valence_edge_in_hse06_ev": 0.46, "below_conduction_edge_in_hse06_ev": 5.58}], "states_in_hse06": [{"charge": "+2", "unpaired_electrons": 0, "lowest_of_the_charges_tried_at_fermi_levels": "below 3.01 eV", "formation_energy_in_r2scan_ev": 4.99, "correction_included_in_hse06_ev": 0.13, "bonds_of_the_added_S": "O at 1.45, O at 1.45, O at 1.48, O at 1.53 Å", "unpaired_electrons_tried_in_either_method": [0], "starts": {"HSE06": 1, "r²SCAN": 12}, "largest_force_ev_per_angstrom": 0.039, "relaxed_positions_of_atoms_that_moved_over_0.15_angstrom": {"Hf1": [7.87, 9.4, 2.04], "Hf2": [6.83, 6.58, 4.13], "Hf3": [9.59, 10.46, 7.32], "Hf4": [7.71, 3.42, 4.35], "Hf6": [2.04, 8.4, 2.72], "Hf7": [10.83, 2.0, 5.65], "Hf8": [9.6, 8.71, 10.41], "Hf9": [7.39, 6.82, 11.6], "Hf10": [7.29, 0.03, 4.45], "Hf11": [2.87, 3.48, 6.25], "Hf12": [1.45, 1.86, 1.03], "Hf13": [11.05, 7.51, 7.12], "Hf14": [6.15, 5.01, 7.08], "Hf16": [9.85, 0.67, 2.6], "Hf17": [5.15, 1.48, 6.66], "O18": [6.35, 9.04, 7.16], "O19": [5.56, -0.37, 5.59], "O20": [5.38, 5.85, 8.67], "O21": [7.03, 1.68, 10.82], "O22": [6.21, 10.31, 3.03], "O24": [10.2, 7.28, 2.95], "O25": [1.01, 5.43, 9.87], "O26": [7.06, 6.67, 6.34], "O27": [11.25, 9.54, 6.32], "O28": [9.39, 3.58, 5.71], "O29": [6.55, 1.91, 5.21], "O30": [7.35, 3.88, 2.44], "O31": [1.85, 10.53, 8.54], "O32": [4.81, 3.53, 6.82], "O33": [4.41, 10.62, 7.99], "O34": [10.2, 5.4, 7.84], "O35": [3.87, 11.36, 3.59], "O36": [10.41, 6.78, 5.47], "O37": [9.87, 9.06, 1.12], "O38": [1.03, 3.76, 1.6], "O39": [9.5, 10.22, 9.22], "O40": [2.36, 4.34, 8.23], "O42": [3.34, 5.31, 10.23], "O43": [3.72, 10.03, 10.43], "O44": [4.59, 1.14, 10.05], "O45": [3.84, 8.95, 6.04], "O46": [4.89, 6.53, 3.89], "O47": [0.94, 9.72, 3.61], "O48": [3.32, 8.27, 8.44], "O49": [3.77, 6.41, 6.29], "O50": [5.64, 6.03, 11.27], "O51": [6.39, 4.7, 5.03], "O52": [10.09, 2.71, 7.78], "O53": [4.92, -0.43, 0.85], "O54": [0.84, 7.99, 1.22], "O55": [7.39, 8.48, 4.76], "O56": [1.02, 2.64, 5.99], "O57": [3.84, 9.05, 2.38], "O58": [7.26, 7.33, 2.24], "O59": [11.26, 0.93, 1.28], "O60": [1.48, 7.57, 6.7], "O61": [3.04, 4.6, 4.66], "O63": [3.17, 1.66, 7.41], "O64": [8.63, 5.5, 4.05], "O65": [5.44, 3.62, 10.06], "O66": [2.11, 3.28, 10.39], "O67": [8.19, 4.89, 0.17], "O68": [8.76, 10.49, 3.5], "O69": [2.33, 7.03, 4.02], "O70": [0.47, 1.76, 8.91], "O71": [9.46, 1.3, 9.94], "O72": [8.33, -0.16, 6.08], "O73": [10.84, 7.61, 9.12], "O74": [10.4, 3.74, 10.08], "O75": [2.76, 0.46, 11.71], "O76": [8.95, 8.5, 7.04], "O77": [10.77, 2.51, 3.6], "O78": [10.86, 11.64, 4.64], "O79": [7.79, 8.88, 11.42], "O81": [11.08, 0.46, 6.98], "O82": [8.37, 1.55, 3.64], "O83": [1.75, 11.47, 5.37], "O85": [8.75, 2.24, 0.99], "O86": [6.28, 1.76, 8.25], "O87": [11.32, 5.05, 3.87], "O88": [7.82, 4.23, 7.72], "O89": [1.97, 1.5, 2.93], "Si90": [3.06, 7.77, 6.91], "Si91": [7.51, 8.22, 6.37], "Si92": [10.13, 6.12, 4.07], "Si93": [11.24, 3.86, 2.79], "Si96": [8.52, 3.82, 1.34], "Si98": [3.26, 9.84, 8.91], "Si99": [4.64, 10.43, 2.53], "Si102": [3.52, 6.12, 4.63], "Si103": [0.41, 10.61, 4.82], "Si104": [4.1, -0.03, 11.03], "Si105": [8.52, 1.3, 11.24], "Si106": [2.88, 0.87, 4.07], "Si107": [10.54, 2.33, 9.35], "S108": [2.14, 4.54, 9.67]}}, {"charge": "+1", "unpaired_electrons": 1, "carriers": "on or beside the defect", "formation_energy_in_r2scan_ev": 8.85, "correction_included_in_hse06_ev": -0.07, "bonds_of_the_added_S": "O at 1.50, O at 1.53, O at 1.59 Å", "atoms_with_most_spin": [{"atom": "O48", "spin": 0.89, "from_the_added_atom_angstrom": 2.7, "bonds": "Si at 1.65 Å"}], "unpaired_electrons_tried_in_either_method": [1], "starts": {"HSE06": 1, "r²SCAN": 27}, "largest_force_ev_per_angstrom": 0.018, "relaxed_positions_of_atoms_that_moved_over_0.15_angstrom": {"Hf3": [9.66, 10.39, 7.45], "Hf5": [10.57, 5.86, 9.84], "Hf7": [10.85, 1.78, 5.42], "Hf8": [9.4, 8.64, 10.45], "Hf9": [7.18, 6.6, 11.39], "Hf11": [2.78, 3.62, 5.89], "Hf13": [11.38, 7.55, 7.04], "Hf15": [1.41, 1.03, 7.54], "Hf17": [5.08, 1.91, 6.92], "O20": [5.78, 5.49, 8.83], "O21": [7.11, 1.6, 10.82], "O25": [1.12, 5.85, 9.35], "O26": [6.95, 6.93, 5.94], "O30": [7.44, 3.98, 2.93], "O31": [2.15, 10.8, 8.35], "O32": [4.63, 3.85, 6.68], "O33": [4.59, 9.59, 8.19], "O34": [10.31, 5.44, 7.8], "O35": [4.16, 11.28, 3.79], "O36": [10.97, 6.72, 5.35], "O38": [0.8, 3.48, 1.14], "O39": [9.3, 10.21, 9.31], "O40": [4.28, 6.6, 6.46], "O41": [8.65, 6.76, 9.97], "O42": [3.28, 4.87, 9.71], "O48": [2.56, 8.29, 9.39], "O50": [5.29, 6.06, 11.25], "O56": [1.03, 2.53, 5.84], "O66": [2.11, 4.73, 7.54], "O67": [7.62, 4.55, 0.39], "O72": [8.35, 0.04, 6.58], "O73": [10.71, 7.86, 8.88], "O74": [10.54, 3.96, 10.35], "O76": [8.94, 8.69, 6.51], "O79": [7.6, 8.72, 11.34], "O81": [11.05, 0.52, 7.03], "O82": [8.75, 1.6, 4.37], "O84": [9.83, 4.25, 1.83], "O85": [8.49, 2.11, 1.43], "O86": [6.38, 2.36, 8.33], "O87": [11.46, 4.84, 3.68], "O88": [7.89, 4.43, 6.94], "O89": [2.17, 1.19, 2.87], "Si93": [11.19, 3.74, 2.54], "Si96": [8.3, 3.77, 1.59], "Si98": [3.19, 9.78, 9.06], "S108": [2.44, 5.71, 8.66]}}, {"charge": "0", "unpaired_electrons": 0, "carriers": "on or beside the defect", "lowest_of_the_charges_tried_at_fermi_levels": "above 3.01 eV and below 4.40 eV", "formation_energy_in_r2scan_ev": 9.21, "bonds_of_the_added_S": "O at 1.50, O at 1.57, O at 1.57 Å", "unpaired_electrons_tried_in_either_method": [0, 2], "starts": {"HSE06": 1, "r²SCAN": 25}, "largest_force_ev_per_angstrom": 0.044, "relaxed_positions_of_atoms_that_moved_over_0.15_angstrom": {"Hf3": [9.78, 10.23, 7.34], "Hf5": [10.52, 5.77, 9.97], "Hf7": [10.81, 1.71, 5.43], "Hf8": [9.56, 8.61, 10.43], "Hf11": [2.52, 3.82, 5.93], "Hf13": [11.84, 6.76, 7.25], "O21": [7.05, 1.82, 10.78], "O23": [10.66, 7.0, 11.6], "O25": [1.19, 6.15, 9.5], "O26": [6.87, 6.95, 5.87], "O30": [7.47, 4.08, 2.91], "O31": [2.13, 10.61, 8.39], "O33": [4.56, 9.48, 8.12], "O34": [10.25, 5.26, 7.95], "O35": [4.16, 11.28, 3.77], "O38": [0.88, 3.51, 1.22], "O39": [9.58, 10.12, 9.26], "O40": [4.31, 6.69, 6.51], "O41": [8.7, 6.78, 9.94], "O42": [3.46, 5.68, 9.57], "O45": [3.97, 9.17, 5.61], "O48": [2.74, 8.01, 9.3], "O52": [9.6, 2.74, 8.29], "O56": [1.0, 2.46, 5.76], "O60": [1.95, 7.95, 6.72], "O65": [5.1, 3.63, 10.37], "O66": [1.42, 5.22, 6.69], "O67": [7.79, 4.62, 0.34], "O70": [0.43, 1.84, 8.88], "O71": [9.65, 1.39, 10.44], "O72": [8.52, 0.04, 6.49], "O73": [10.89, 7.6, 8.93], "O79": [7.73, 8.74, 11.3], "O81": [11.06, 0.48, 7.0], "O89": [2.16, 1.17, 2.87], "Si97": [5.83, 2.27, 9.81], "Si101": [5.01, 5.21, 10.05], "Si105": [8.42, 1.32, 11.44], "S108": [2.42, 6.71, 10.14]}}, {"charge": "−1", "unpaired_electrons": 1, "carriers": "on or beside the defect", "lowest_of_the_charges_tried_at_fermi_levels": "above 4.40 eV", "formation_energy_in_r2scan_ev": 12.65, "correction_included_in_hse06_ev": 0.23, "bonds_of_the_added_S": "O at 1.54, O at 1.55 Å", "atoms_with_most_spin": [{"atom": "S108", "spin": 0.64}, {"atom": "O48", "spin": 0.13, "from_the_added_atom_angstrom": 1.5, "bonds": "S at 1.54, Si at 1.70 Å"}], "unpaired_electrons_tried_in_either_method": [1], "starts": {"HSE06": 1, "r²SCAN": 25}, "largest_force_ev_per_angstrom": 0.038, "relaxed_positions_of_atoms_that_moved_over_0.15_angstrom": {"Hf3": [9.94, 9.83, 7.53], "Hf5": [10.32, 5.59, 10.12], "Hf7": [10.47, 1.46, 5.9], "Hf8": [9.49, 8.76, 10.39], "Hf10": [7.41, 0.19, 5.15], "Hf13": [11.85, 6.61, 7.48], "O21": [7.05, 1.85, 10.77], "O23": [10.55, 7.01, 11.61], "O24": [10.58, 7.17, 3.06], "O25": [0.51, 6.19, 9.1], "O27": [11.45, 9.43, 6.23], "O33": [4.71, 9.52, 8.18], "O34": [10.0, 5.26, 8.05], "O36": [10.97, 6.56, 5.64], "O38": [0.93, 3.58, 1.16], "O39": [9.0, 10.2, 9.27], "O40": [4.27, 6.67, 6.49], "O42": [3.39, 5.67, 9.77], "O44": [4.74, 1.06, 9.84], "O47": [0.97, 9.64, 3.5], "O48": [2.9, 8.05, 9.34], "O52": [9.78, 2.6, 8.07], "O56": [0.83, 2.27, 5.96], "O60": [1.92, 7.85, 6.83], "O65": [5.09, 3.63, 10.39], "O66": [1.39, 5.08, 6.7], "O67": [7.9, 4.7, 0.21], "O70": [0.49, 1.78, 8.98], "O71": [9.56, 1.25, 10.29], "O72": [8.82, 0.08, 6.41], "O73": [10.69, 8.33, 8.7], "O74": [10.54, 3.65, 10.35], "O75": [2.54, 0.94, 11.22], "O77": [10.89, 2.31, 3.06], "O78": [10.88, 11.52, 4.65], "O81": [11.13, 0.16, 7.31], "O82": [8.78, 1.65, 4.35], "O84": [9.94, 4.37, 1.7], "O89": [2.14, 1.2, 2.87], "Si93": [11.24, 3.8, 2.5], "Si97": [5.8, 2.27, 9.81], "Si101": [5.01, 5.21, 10.05], "Si103": [0.5, 10.48, 4.76], "Si105": [8.42, 1.3, 11.4], "Si107": [10.54, 2.28, 9.52], "S108": [2.66, 6.92, 10.35]}}]}